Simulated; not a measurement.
{"subject": "Segregation of B to the coincidence interface of Cu(111) with Ta-terminated WC-type TaN(0001)", "series": ["Guests at the coincidence interface of Cu(111) with Ta-terminated WC-type TaN(0001), in which the guest changes", "B at the interfaces of Cu (fcc), in which the other material or the faces that meet changes"], "method": "Plane-wave PAW r²SCAN, at a cutoff of 510 eV, with no spin–orbit coupling, zero-point energy or entropy. The periodic cell has 147 sites and one guest for every 0.66 nm² of the interface, 8.8 Å from its images. Its size is fixed, and its second interface, whose atoms are held, is 14.7 Å away across the Cu. The learned potential PET-MAD proposed forms at the interface from 48 starts. r²SCAN relaxed 7 of those forms, mostly the likeliest to be lowest. The perfect crystal, in a cell of 108 sites, was searched likewise. The starts had the guest both on sites and in holes, and an atom that it replaces goes to the perfect crystal. A guest beside a vacancy wasn't tried, and a large one may lie lower there. Nor was it tried on the sites of the TaN or inside that, where it may lie lower. Relaxations ran to 0.015 eV/Å, looser than the program's default, on 6 k-points with a Gaussian smearing of 0.25 eV. Each energy is a single point on 33 k-points, at a smearing of 0.15 eV, with a search for lower electronic states, extrapolated to no smearing. In those the program solves a few k-points and interpolates to the rest, which isn't its default, and the search's trials take a coarser mesh. The other cells' meshes are about as dense. The other methods are such single points on r²SCAN's lowest structures, scaled to their own volume of Cu: PBEsol (480 eV, lengths × 0.9964) and RPBE (480 eV, lengths × 1.0269). Neighbours are an element's atoms up to 1.25 times as far as its nearest. A segregation energy is a form's energy less that of the guest's lowest form in the perfect crystal, so a negative one means that the interface binds it. Whether the guest would dissolve or precipitate isn't tested.", "known_errors": "In our tests on 6 cases at interfaces, twice the area moved the lowest segregation energy by 0.04 eV on average (8% of the mean size, and at most 0.11 eV), and the change in the work of separation by 0.07 eV on average (8% of the mean size, and at most 0.18 eV). Harder searches on other potentials found a form over 0.05 eV lower, in the bulk or at the interface, in none of 20 random cases, and on the faces in 4 of 20. None of those tests had a compound wire or SiO2. ", "lab_check": "Too few measurements could be compared to pass or fail our segregation energies at interfaces. Against the only one, a loosely measured enthalpy at Al's interface with Al₂O₃, r²SCAN bound the guest too weakly, by 57% of the measured size.", "clean_interface": {"method": "r²SCAN", "surface_cells_of_wire_and_partner": [4, 3], "angle_between_their_shortest_lattice_vectors_deg": 30.0, "wire_strain_percent": 0, "partner_principal_strains_percent": [-0.6, -0.6], "wire_thickness_A": 14.7, "partner_thickness_A": 11.0, "wire_atoms_in_a_full_layer": 12, "wire_atoms_added_at_the_interface": 0, "wires_outer_layers": [{"atoms": 12, "spacing_from_the_partners_first_layer_A": 2.31}], "pairs_across_the_interface": {"Cu-N": {"shortest_A": 3.84}, "Cu-Ta": {"shortest_A": 2.54, "within_3.62_A": {"pairs_per_nm2": 54.2, "mean_A": 2.9}}}, "work_of_separation_J_m2": 3.86, "work_of_parting_one_layer_within_the_wire_J_m2": 3.1, "found_by": "learned potentials' searches over translations and the number of the wire's atoms, with the lowest forms relaxed in r²SCAN. The orientation and termination were chosen, and the interface was kept sharp."}, "in_the_perfect_crystal": [{"form": "interstitial", "r²SCAN": {"nearest_site_of_the_clean_cell_A": 1.79, "guest_to_neighbours_A": {"Cu": [1.94, 1.94, 1.94, 1.94, 1.94, 1.94]}, "guest_Voronoi_volume_A3": 7.3, "largest_move_of_the_host_A": 0.15, "guest_Bader_charge_e": -0.24}}, {"form": "in place of Cu", "r²SCAN": {"site_without_the_guest": {"neighbours": "12 Cu at a mean 2.53 Å", "Voronoi_volume_A3": 11.4}, "guest_to_neighbours_A": {"Cu": [2.46, 2.46, 2.46, 2.46, 2.46, 2.46, 2.46, 2.46, 2.47, 2.47, 2.47, 2.47]}, "guest_Voronoi_volume_A3": 10.6, "largest_move_of_the_host_A": 0.07, "guest_Bader_charge_e": -0.37, "above_the_lowest_eV": 0.14}}], "at_the_interface": [{"form": "interstitial, 0.5 Å from the plane", "such_places_per_nm2": 4.52, "r²SCAN": {"nearest_site_of_the_clean_cell_A": 1.6, "guest_to_neighbours_A": {"Cu": [2.03, 2.03, 2.03, 2.28], "Ta": [2.39, 2.4, 2.4]}, "guest_Voronoi_volume_A3": 9.6, "largest_move_of_the_host_A": 0.49, "guest_Bader_charge_e": -0.81, "segregation_energy_eV": -1.47}}, {"form": "interstitial, 0.3 Å from the plane", "such_places_per_nm2": 4.52, "r²SCAN": {"nearest_site_of_the_clean_cell_A": 1.69, "guest_to_neighbours_A": {"Cu": [1.97, 1.97, 1.97], "Ta": [2.29, 2.29, 2.29]}, "guest_Voronoi_volume_A3": 9.5, "largest_move_of_the_host_A": 0.29, "guest_Bader_charge_e": -0.93, "segregation_energy_eV": -1.29}}, {"form": "in place of Cu, 1.1 Å from the plane", "such_places_per_nm2": 4.52, "r²SCAN": {"site_without_the_guest": {"neighbours": "9 Cu at a mean 2.54 Å and 3 Ta at a mean 2.82 Å", "Voronoi_volume_A3": 12.3}, "guest_off_that_site_A": 0.51, "guest_to_neighbours_A": {"Cu": [2.09, 2.09, 2.09], "Ta": [2.42, 2.43, 2.43]}, "guest_Voronoi_volume_A3": 10.6, "largest_move_of_the_host_A": 0.34, "guest_Bader_charge_e": -0.78, "segregation_energy_eV": -1.26}}, {"form": "interstitial, 0.5 Å from the plane", "such_places_per_nm2": 13.55, "r²SCAN": {"nearest_site_of_the_clean_cell_A": 0.93, "guest_to_neighbours_A": {"Cu": [1.99, 2.05, 2.08, 2.32], "Ta": [2.32, 2.37, 2.53]}, "guest_Voronoi_volume_A3": 9.6, "largest_move_of_the_host_A": 1.26, "guest_Bader_charge_e": -0.75, "segregation_energy_eV": -1.24}}, {"form": "interstitial, 0.4 Å from the plane", "such_places_per_nm2": 13.55, "r²SCAN": {"nearest_site_of_the_clean_cell_A": 1.03, "guest_to_neighbours_A": {"Cu": [1.9, 1.99, 2.05], "Ta": [2.19, 2.26, 2.59]}, "guest_Voronoi_volume_A3": 9.4, "largest_move_of_the_host_A": 1.03, "guest_Bader_charge_e": -0.8, "segregation_energy_eV": -1.14}}, {"form": "in place of Cu, 3.2 Å from the plane (the tightest site)", "such_places_per_nm2": 4.52, "r²SCAN": {"site_without_the_guest": {"neighbours": "12 Cu at a mean 2.53 Å", "Voronoi_volume_A3": 11.5}, "guest_to_neighbours_A": {"Cu": [2.31, 2.32, 2.33, 2.34, 2.34, 2.35, 2.57, 2.58, 2.58, 2.64, 2.64, 2.65]}, "guest_Voronoi_volume_A3": 10.5, "largest_move_of_the_host_A": 0.16, "guest_Bader_charge_e": -0.36, "segregation_energy_eV": 0.05}}], "lowest_form": {"segregation_energy_eV": {"r²SCAN": -1.47, "PBEsol": -1.41, "RPBE": -1.42}, "agreement": "The methods agree on the sign. In r²SCAN, PBEsol and RPBE the interface binds the guest. They span 0.06 eV, or 4% of the largest."}, "cohesion": {"method": "The cell is parted between its two materials by 13 Å of vacuum, with a dipole correction, and relaxed. The change in the work of separation is the guest's energy on the faces less that in its lowest form at the interface (Rice and Wang's measure), so a positive one strengthens it and a negative one embrittles it. This is ideal brittle parting, with no plasticity, and it matters only as far as the guest gathers there. r²SCAN relaxed 6 of the potential's forms on the faces. The two materials stay joined at the cell's second interface.", "lab_check": "This sort missed its lab check, of the sign of a guest's effect on adhesion. With the guest in the lowest form that counted on either face, r²SCAN (in some cases r²SCAN+rVV10) had the right sign in 12 of 13 cases where it lowers a measured adhesion, and in 6 of 11 where it raises one (3 of 11 before we found values on oxides' faces unsound, and stopped counting them). With the guest kept on the wire's face those were 9 of 13 and 9 of 11. Most of the measurements are loose, and a bare face can be far more reactive than a real one.", "doubts": ["Some of these results are doubtful; see the notes after them."], "with_the_guest_on_the_face_of_the_wire": {"form": "added, 0.5 Å beneath the outermost plane of the face of Cu", "r²SCAN": {"guest_to_neighbours_A": {"Cu": [1.9, 2.04, 2.05, 2.07, 2.08]}, "guest_Voronoi_volume_A3": 8.7, "largest_move_of_the_host_A": 1.13, "guest_Bader_charge_e": -0.24, "change_in_work_function_eV": -0.2, "segregation_energy_eV": -0.36}, "change_in_work_of_separation_eV_per_guest": {"r²SCAN": 1.1, "PBEsol": 1.05, "RPBE": 1.2}, "at_this_coverage": {"r²SCAN": {"J_m2": 0.27, "percent_of_the_clean_work": 6.9}}, "agreement": "The methods agree on the sign. In r²SCAN, PBEsol and RPBE it raises the work of this parting, which isn't the easiest. They span 0.15 eV, or 12% of the largest."}, "with_the_guest_on_the_face_of_the_other_material": {"form": "added, 1.4 Å beyond the outermost plane of the face of TaN", "r²SCAN": {"guest_to_neighbours_A": {"Ta": [2.18, 2.18, 2.18]}, "largest_move_of_the_host_A": 0.05, "guest_Bader_charge_e": -1.26, "change_in_work_function_eV": -0.01, "segregation_energy_eV": -1.65}, "change_in_work_of_separation_eV_per_guest": {"r²SCAN": -0.18, "PBEsol": 0.24, "RPBE": -0.16}, "at_this_coverage": {"r²SCAN": {"J_m2": -0.04, "percent_of_the_clean_work": -1.1}}, "agreement": "The methods disagree on the sign. In r²SCAN and RPBE it lowers the work of separation of the interface. In PBEsol it raises the work of separation of the interface. They span 0.42 eV, or 175% of the largest."}, "notes_on_the_results": {"doubts": ["In r²SCAN, on the faces, the cell without the guest is magnetic, which may be an artefact.", "The clean Cu parts more easily within itself, so this isn't where the joint would break, and its own atoms may also gain by staying on the other face."]}}, "structure": {"about": "The lowest form at the interface, relaxed in r²SCAN, in Å, from the guest outwards. The interface is normal to z.", "cell": [[7.585, 4.379, 0.0], [-7.585, 4.379, 0.0], [0.0, 0.0, 25.724]], "atoms": "B 0.00 0.00 0.00; Cu -0.27 1.92 -0.57; Cu -1.53 -1.20 -0.57; Cu 1.80 -0.74 -0.57; Cu 0.00 -0.01 -2.28; Ta 0.87 1.44 1.70; Ta 0.81 -1.49 1.70; Ta -1.70 0.03 1.70; Cu 2.23 1.55 -0.63; Cu -2.47 1.14 -0.63; Cu 0.25 -2.72 -0.63; N 1.68 -0.01 3.14; N -0.84 1.46 3.14; N -0.86 -1.46 3.14; Cu 1.21 2.17 -2.77; Cu -2.49 -0.05 -2.78; Cu 1.28 -2.14 -2.78; Cu -1.31 2.23 -2.73; Cu 2.60 0.01 -2.72; Cu -1.28 -2.26 -2.72; Ta 3.38 0.01 1.67; Ta -1.71 2.92 1.67; Ta -1.69 -2.95 1.67; Cu -3.87 -0.74 -0.76; Cu 4.19 -1.11 -0.56; N 1.68 2.92 3.13; N 1.68 -2.93 3.13; N -3.38 -0.01 3.13; Ta -4.21 1.46 1.65; Cu 4.53 1.29 -0.56; Ta -4.22 -1.48 1.65; Ta 0.84 1.46 4.57; Ta 0.84 -1.47 4.57; Ta -1.69 0.00 4.57; Cu 1.25 0.69 -4.74; Cu -1.23 0.73 -4.74; Cu -0.02 -1.44 -4.74; Cu -3.77 2.15 -2.76; Cu 3.76 2.18 -2.76; Cu 0.02 -4.36 -2.76; Cu -5.01 1.38 -0.77; N 4.20 -1.46 3.13; N 4.21 1.45 3.13; Cu 0.00 2.92 -4.81; Cu -2.53 -1.47 -4.81; Cu 2.54 -1.47 -4.81; Ta 3.36 -0.01 4.56; Ta -1.69 2.91 4.56; Ta -1.69 -2.92 4.56; Cu 5.06 -0.01 -2.70; Cu -5.05 -0.01 -2.84; Cu -2.52 2.92 -4.81; Cu 3.80 0.72 -4.80; Cu 2.52 2.90 -4.83; Cu -3.77 0.72 -4.83; Cu 1.26 -3.64 -4.83; N 1.68 -0.01 6.01; N -0.85 1.45 6.01; N -0.85 -1.47 6.01; Cu -6.27 -0.67 -0.76; Ta -4.22 1.45 4.56; Ta -4.22 -1.46 4.56; Cu 6.44 -0.21 -0.55; N 1.68 2.92 6.01; N 1.68 -2.93 6.01; N -3.38 -0.01 6.01; Ta -6.77 0.00 1.65; Cu 1.26 -0.74 -6.84; Cu 0.00 1.45 -6.84; Cu -1.27 -0.73 -6.84; N 6.73 -0.01 3.13; Cu 2.52 1.44 -6.86; Cu -2.51 1.45 -6.86; Cu -0.01 -2.91 -6.86; N 4.21 1.45 6.01; N 4.21 -1.47 6.01; Ta 0.84 1.45 7.46; Ta 0.84 -1.47 7.46; Ta -1.69 -0.01 7.46; Cu -1.27 3.65 -6.87; Cu 3.79 -0.74 -6.87; Cu 1.26 3.65 -6.87; Cu -3.80 -0.74 -6.87; Cu 6.32 0.72 -4.80; Ta -6.75 -0.01 4.56; Ta 3.37 -0.01 7.46; Ta -1.69 2.91 7.46; Ta -1.69 -2.93 7.46; Cu 5.05 1.45 -6.87; Cu -5.05 1.45 -6.88; Ta -4.22 1.45 7.46; Ta -4.22 -1.47 7.46; Cu 0.00 -0.01 -8.91; N 6.74 -0.01 6.01; N 1.68 -0.01 8.88; N -0.84 1.45 8.88; N -0.85 -1.46 8.88; Cu 2.51 -0.01 -8.92; Cu -1.26 2.18 -8.92; Cu -1.27 -2.19 -8.92; Cu 1.26 2.19 -8.92; Cu 1.26 -2.20 -8.92; Cu -2.54 -0.01 -8.92; N 1.68 2.92 8.88; N 1.68 -2.93 8.88; N -3.38 -0.01 8.88; Cu 3.79 2.17 -8.92; N 4.21 -1.46 8.88; Cu -3.79 2.19 -8.92; N 4.21 1.45 8.88; Ta -6.75 -0.01 7.46; Cu 5.05 -0.01 -8.93; Cu -5.06 -0.01 -8.94; Ta 0.86 1.45 10.35; Ta 0.82 -1.49 10.35; Ta -1.71 0.02 10.35; Ta 3.35 0.02 10.35; Ta -1.70 2.89 10.35; Ta -1.67 -2.92 10.35; Cu -1.29 0.69 -10.98; Cu 1.24 0.76 -10.98; Cu 0.03 -1.47 -10.98; N 6.73 -0.01 8.88; Ta -4.19 1.45 10.35; Ta -4.23 -1.49 10.35; Cu 0.00 2.91 -10.99; Cu 2.52 -1.47 -10.99; Cu -2.53 -1.47 -10.99; Cu 3.76 0.69 -10.98; Cu -2.49 2.91 -10.98; Cu -1.28 -3.62 -10.98; Cu -3.81 0.76 -10.99; Cu 7.57 0.00 -8.92; Cu -5.02 -1.47 -10.99; Ta -6.76 0.02 10.35; Cu -6.35 0.69 -10.99; Cu -0.18 1.46 12.67; Cu 1.35 -0.59 12.67; Cu -1.19 -0.89 12.67; Cu 2.52 1.45 12.63; Cu -2.53 1.45 12.63; Cu -0.01 -2.93 12.63; Cu 1.34 3.49 12.67; Cu 2.35 -2.92 12.67; Cu -3.71 -0.59 12.67; Cu 3.87 -0.89 12.67; Cu 4.88 1.46 12.67; Cu 6.40 -0.59 12.67"}, "run_times": ["relaxations with the learned potential PET-MAD, which propose the guest's sites, 4 runs (108 to 147 atoms): 146 to 280 s each on 16 vCPUs (AMD EPYC, Intel Xeon).", "r²SCAN relaxation, 5 runs (108 to 109 atoms): 95 to 497 s each on 8 vCPUs (AMD EPYC, Intel Xeon).", "r²SCAN single point, with a search for lower electronic states, in the DFT code, 3 runs (108 to 147 atoms): 36 to 220 s each on one H200.", "r²SCAN single point, with a search for lower electronic states, in the DFT code, 2 runs (108 to 109 atoms): 643 to 900 s each on 16 vCPUs (AMD EPYC 9755, Intel Xeon).", "PBEsol stresses of the perfect crystal, for its lattice, in the DFT code (1 atoms): 4 s on 16 vCPUs (AMD EPYC).", "PBEsol single point, with a search for lower electronic states, in the DFT code, 3 runs (109 to 148 atoms): 286 to 1,735 s each on 16 vCPUs (AMD EPYC, Intel Xeon).", "PBEsol single point, with a search for lower electronic states, in the DFT code, 2 runs (108 to 147 atoms): 22 to 85 s each on one H200.", "RPBE stresses of the perfect crystal, for its lattice, in the DFT code (1 atoms): 5 s on 16 vCPUs (AMD EPYC).", "RPBE single point, with a search for lower electronic states, in the DFT code, 3 runs (109 to 148 atoms): 527 to 1,771 s each on 16 vCPUs (AMD EPYC, Intel Xeon).", "RPBE single point, with a search for lower electronic states, in the DFT code, 3 runs (108 to 148 atoms): 30 to 84 s each on one H100.", "r²SCAN relaxation, in which at least one calculation stopped for want of memory, 12 runs: 510 to 4,952 s each on 8 vCPUs (AMD EPYC, Intel Xeon).", "r²SCAN relaxation, 11 runs (147 to 148 atoms): 336 to 1,499 s each on 16 vCPUs (AMD EPYC, AMD EPYC 9755, Intel Xeon).", "r²SCAN relaxation, 13 runs (146 to 148 atoms): 16 to 46 s each on one H100.", "r²SCAN single point, with a search for lower electronic states, in the DFT code, 8 runs (147 to 148 atoms): 58 to 177 s each on one H100.", "r²SCAN single point, with a search for lower electronic states, in the DFT code, in which at least one calculation stopped for want of memory (147 atoms): 4,611 s on 16 vCPUs (AMD EPYC).", "PBEsol single point, with a search for lower electronic states, in the DFT code, 2 runs (148 atoms): 49 to 86 s each on one H100.", "RPBE single point, with a search for lower electronic states, in the DFT code (147 atoms): 85 s on one H200."]}